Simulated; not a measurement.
{"formula": "SrPtCu2", "space_group": "Pmmn", "property": "orbital make-up of the electronic states", "method": {"name": "r²SCAN, with Löwdin's projections of the states", "program": "our DFT code", "known_error": "In our tests on 61 crystals, our DFT code and VASP agreed within 0.05 eV on a centre and 1 point on a share nine times in ten, but another choice of orbitals often changes a share by 10 to 60% of itself, and typically moves a centre by 0.1 eV, or by 0.3 for an early metal's d and 0.7 for a metal's p."}, "notes": ["Our DFT code projects the states on free atoms' orbitals, made orthogonal by Löwdin's method, and our own script averages over energy, so counts and shares are approximate.", "A shell's centre is the mean energy of the middle 80% of its filled states, over all its element's atoms, and its marks are the means around their 10% and 90% points. Its count includes its share of the bonds, so a formally empty shell has one too.", "Energies are from the Fermi level, and states are counted down to −12 eV. A shell may have gaps between its marks, so its centre is a mean and needn't be a level. Weight in a distant band can pull a mark far out, and the centre too.", "Densities of states are of both spins, and are converged to about 5%, except beside narrow peaks and in dips. Those at the Fermi level are averaged over about 0.1 eV, so beside a steep edge they take in its tail.", "The empty d shell of Sr is projected on for the shares, and not for the counts.", "The d shell of Sr is wide enough to take in part of the neighbours' states, so its weight at the Fermi level can be too high.", "These states are calculated without spin–orbit coupling, which would split Pt 5d."], "caution": "Some of these results are doubtful; see the notes after them.", "values": {"filled_shells": {"Pt 5d": {"electrons_per_atom": 9.4, "centre_eV": -3.11, "lower_mark_eV": -4.8, "upper_mark_eV": -1.3}, "Cu 3d": {"electrons_per_atom": 9.8, "centre_eV": -2.87, "lower_mark_eV": -4.4, "upper_mark_eV": -1.7}}, "states_at_the_fermi_level_per_eV_per_atom": 0.32, "mean_states_per_eV_per_atom_in_ranges_from_the_fermi_level": {"−1.5 to 0 eV": 0.61, "−0.3 to 0 eV": 0.28, "0 to 0.3 eV": 0.4, "0 to 1.5 eV": 0.46}, "shares_at_the_fermi_level_percent": {"Sr 4d": 23, "Pt 5d": 14, "Cu 3d": 14, "the rest": 49}, "states_at_the_fermi_level_per_eV_per_atom_of_its_element": {"Sr 4d": 0.29, "Pt 5d": 0.18, "Cu 3d": 0.091}}, "structure": {"origin_choice": 2, "cell": {"a": 4.262, "b": 6.592, "c": 5.697}, "sites": [["Sr", "2a", 0.25, 0.25, 0.1096], ["Pt", "2b", 0.25, 0.75, 0.3243], ["Cu", "4e", 0.25, 0.057, 0.5963]], "relaxed_in": "r²SCAN", "starting_structure": "a calculated one from the Alexandria database"}, "ground_state": {"method": "r²SCAN", "program": "our DFT code", "energy_above_hull_meV_per_atom": 59, "magnetic_order": "none"}, "notes_on_the_results": {"notes": ["Within 1.5 eV of the Fermi level the density of states, per eV and atom and averaged over about 0.1 eV, is highest (1.48) at −1.40 eV. Within 1.5 eV of the Fermi level it is lowest (0.26) at −0.10 eV.", "The rest of the states lies in shells that aren't named, such as most elements' outer s, or in no orbital, as between the atoms. At the Fermi level it is so large that the named shells are a poor description. Most metals' empty p shells aren't projected on, so their neighbours' counts and shares take in part of that weight."]}, "run_times": {"this_property": ["Our DFT code, r²SCAN single point with density of states, 2 runs (8 atoms, 288 k-points, 1,920-point k-mesh for the density of states): 27 to 29 s each on 16 vCPUs (AMD EPYC).", "Of these, the runs added for the analysis of the shells (methods run: r²SCAN) used 7.7 vCPU-minutes.", "Of these, the runs added for the analysis of the Fermi level (methods run: r²SCAN) used 7.2 vCPU-minutes.", "A calculation may also rest on runs that weren't added for it."]}}